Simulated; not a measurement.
{"formula": "Sc2Fe2C3", "space_group": "C2/m", "property": "altermagnetism and spin splitting", "method": {"name": "r²SCAN", "program": "dft", "known_error": "Its classing of a given order agreed with a second analysis for all 137 antiferromagnets in our tests, so it is as sure as the calculated order and structure."}, "notes": ["In the calculated order, spins are opposed in half of the Fe–Fe pairs at 2.52 Å and in all at 3.16 Å. The real crystal's pattern can be another.", "The remaining notes are on the crystal's structure and ground state.", "r²SCAN puts the magnetic metals Cr, Fe and Co too low in energy beside many of their compounds, so one that has been made can seem unstable, most of all where that element is among its competing phases.", "r²SCAN can give a metal moments that are too large, or that the real one lacks, and can choose the wrong order."], "caution": "The crystal's structure or ground state is in some doubt; see the notes after the results.", "structure": {"cell": {"a": 10.523, "b": 3.159, "c": 5.329, "beta": 114.92}, "sites": [["Sc", "4i", 0.3924, 0, 0.1623], ["Fe", "4i", 0.1646, 0, 0.3257], ["C", "2a", 0, 0, 0], ["C", "4i", 0.2347, 0, 0.7177]], "relaxed_in": "r²SCAN", "starting_structure": "a calculated one, made by putting other elements into a structure from the Materials Project or the Crystallography Open Database and relaxing it with the learned potential PET-OMat"}, "values": {"is_altermagnet": false, "largest_spin_moment_within_a_sphere_μB": 1.52}, "ground_state": {"method": "r²SCAN", "program": "dft", "energy_above_hull_meV_per_atom": 86, "magnetic_order": "antiferromagnetic"}, "notes_on_the_results": {"notes": ["It isn't an altermagnet, since a translation takes one spin's atoms to the other's, which makes the two spins' bands the same at every k-point. None of the orders that were searched is one.", "The remaining notes are on the crystal's structure and ground state.", "In its magnetic order, a distortion shifts atoms by up to 0.01 Å, which is averaged out in the structure that is given."]}}